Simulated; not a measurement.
{"formula": "ScTi3Sb2", "space_group": "I4mm", "property": "relaxed structure and formation energy", "method": {"name": "r²SCAN", "program": "dft", "known_error": "On compounds other than oxides and halides in our tests, it missed measured formation enthalpies by 0.06 eV per atom and volumes by 1.6% on average. Its competing phases and elements may have used any of our builds. Put on one zero, their energies agreed within 0.13 meV per atom in nine of ten, but about one magnetic run in fifty ended in another state."}, "notes": ["A learned potential took the relaxation's first steps, and DFT finished it. No distortion of lower symmetry was looked for, except any that an order of spins or orbitals brings, so the crystal may be unstable against one.", "The values with spin–orbit coupling rest on a further run, with no atom moved and the spins started along c. All the others leave it out.", "The hull is built from a list of measured and predicted phases of these elements, in the same method. Most of those were relaxed by a learned potential and then loosely by DFT, which in a few left the potential's cell as it was.", "In our tests the cohesive energies of 22 transition metals missed by 0.4 eV per atom on average, and a compound carries its elements' errors in proportion.", "The states at the Fermi level are averaged over about 0.1 eV.", "A label such as Ti1 counts that element's sites, in the structure's order.", "Our list of phases has no other structure of this formula, so none was compared.", "r²SCAN can give a metal moments that are too large, or that the real one lacks, and can choose the wrong order."], "caution": "Some of these results are doubtful; see the notes after them.", "values": {"formation_energy_eV_per_atom": -0.667, "energy_above_hull_meV_per_atom": 16, "cohesive_energy_eV_per_atom": 4.53, "band_gap_eV": 0.0, "states_at_fermi_level_per_eV_per_atom": 0.58, "unenhanced_sommerfeld_coefficient_mJ_per_K2_per_mol_of_atoms": 1.37, "density_g_per_cm3": 5.96, "volume_Å3_per_atom": 20.07, "magnetic_order": "ferrimagnetic", "kind_of_order_is_decided_in_this_method": false, "net_moment_μB_per_formula_unit": 1.18, "formation_energy_with_spin_orbit_eV_per_atom": -0.666, "band_gap_with_spin_orbit_eV": 0.0, "states_at_fermi_level_with_spin_orbit_per_eV_per_atom": 0.58, "dimensions_of_bonding": 3, "is_polar": true, "nearest_neighbours_Å": {"Ti–Ti": 2.83, "Sc–Sb": 2.84, "Ti–Sb": 2.85}, "neighbours": {"Sc": "5 Sb (1 at 2.84 and 4 at 2.88 Å) and 4 Ti at 3.31 Å", "Ti1": "5 Sb (4 at 2.87 and 1 at 2.93 Å) and 4 Ti at 3.17 Å", "Ti2": "6 Ti (4 at 2.83 and 2 at 3.17 Å), 4 Sb (2 at 2.85 and 2 at 2.91 Å) and 2 Sc at 3.31 Å [cuboctahedron]", "Sb1": "4 Sc at 2.88 Å and 5 Ti (4 at 2.91 and 1 at 2.93 Å)", "Sb2": "1 Sc at 2.84 Å and 8 Ti (4 at 2.85 and 4 at 2.87 Å)"}, "lowest_mixture_of_other_formulas": [{"formula": "Ti2Sb", "space_group": "Cmce", "share_of_atoms": 0.5, "formation_energy_eV_per_atom": -0.551, "structure_is_from": "our own calculations"}, {"formula": "ScTiSb", "space_group": "P4/nmm", "share_of_atoms": 0.5, "formation_energy_eV_per_atom": -0.815, "structure_is_from": "Alexandria"}], "energy_above_that_mixture_meV_per_atom": 16}, "structure": {"cell": {"a": 4.008, "c": 14.993}, "sites": [["Sc", "2a", 0, 0, 0], ["Ti", "2a", 0, 0, 0.3398], ["Ti", "4b", 0, 0.5, 0.1758], ["Sb", "2a", 0, 0, 0.5351], ["Sb", "2a", 0, 0, 0.8108]], "relaxed_in": "r²SCAN", "before_relaxation": {"source": "a calculated one from the Open Quantum Materials Database", "space_group": "I4mm", "cell": {"a": 3.954, "c": 15.233}, "sites": [["Sc", "2a", 0, 0, 0], ["Ti", "2a", 0, 0, 0.3494], ["Ti", "4b", 0, 0.5, 0.1785], ["Sb", "2a", 0, 0, 0.541], ["Sb", "2a", 0, 0, 0.8126]]}}, "notes_on_the_results": {"notes": ["The formation energy is relative to hcp Sc (ferromagnetic in r²SCAN, unlike the real metal; the moments lower that metal by about 40 meV per Sc atom), ω-Ti (lower in r²SCAN than its usual form) and rhombohedral Sb.", "The relaxed crystal is itself among the listed phases, one from OQMD.", "The magnetic order is undecided, since the lowest states are too close to rank with confidence."]}, "run_times": {"relaxation_and_ground_state": ["The learned potential PET-MAD, first guess at the structure, which DFT may not use (6 atoms): 12 s on 4 vCPUs (AMD EPYC).", "r²SCAN single point (6 atoms, 72 k-points, spin-polarised): 81 s on 4 vCPUs (AMD EPYC).", "r²SCAN relaxation, 2 runs (spin-polarised): 8 s (6 atoms, 400 k-points, 5 steps) and 70 s (12 atoms, 160 k-points, 8 steps) on 16 vCPUs (AMD EPYC).", "r²SCAN single point, 9 runs: from 8 s (6 atoms, 400 k-points, light settings) to 50 s (6 atoms, 400 k-points, spin-polarised, light settings) on 4 vCPUs (AMD EPYC), summing to 4.2 min.", "r²SCAN single point, 6 runs (12 atoms, spin-polarised): from 15 s (200 k-points, light settings) to 72 s (400 k-points) on 16 vCPUs (AMD EPYC), summing to 3.0 min.", "r²SCAN single point with band energies (6 atoms, 800 k-points, bands at 172 k-points, spin-polarised): 20 s on 16 vCPUs (AMD EPYC).", "r²SCAN single point with density of states (6 atoms, 147 k-points, 1,176-point k-mesh for the density of states, spin-polarised): 26 s on 4 vCPUs (AMD EPYC).", "r²SCAN+SOC single point with density of states (6 atoms, 147 k-points, 1,176-point k-mesh for the density of states): 24 s on 16 vCPUs (AMD EPYC).", "Together these used 1.8 vCPU-hours."]}}